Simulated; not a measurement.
{"formula": "LaGdV2O8", "space_group": "I-4m2", "property": "electric field gradients and quadrupole couplings", "method": {"name": "r²SCAN", "program": "dft", "known_error": "In our tests on 74 crystals, none a known magnet or with a U, 83 quadrupole couplings lay typically 10% from the measured ones, but small ones can be far off, and in four salts with nearly degenerate d orbitals Fe's Mössbauer splittings were mostly 1.6 to 3 times too large."}, "notes": ["The gradients are for atoms at rest. Vzz is the tensor's principal value of largest size. A coupling is the size of eQVzz/h, for the isotope's tabulated quadrupole moment Q (Stone, IAEA, INDC(NDS)-0833, 2021). A site's number counts its element's sites in the structure's order.", "Spin–orbit coupling is left out, which can move the gradients at and beside Gd. In our tests it moved some heavy elements' by next to nothing, and Bi's in Bi₂Se₃ by over half.", "The gradient at Gd is less sure than the known error says: in our tests on three metals, Gd's was 0.4 to 1.6 times the measured one.", "The gradients are those of the magnetic state, whose order, uneven filling of the orbitals or slight distortion can give a site a gradient or an asymmetry that the structure's symmetry forbids. Where it makes a site's atoms differ, the largest is given. An NQR line leaves out the hyperfine field of that order, which would split it.", "The remaining notes are on the crystal's structure and ground state.", "In a wide-gap oxide of Ti, V, Nb, Ta, Mo or W, the gap in r²SCAN is typically 0 to 15% below the measured edge of absorption, by our tests.", "r²SCAN can choose the wrong magnetic order, or give one to a crystal that really has none."], "caution": "The crystal's structure or ground state is in some doubt; see the notes after the results.", "structure": {"cell": {"a": 7.342, "c": 6.442}, "sites": [["La", "2a", 0, 0, 0], ["Gd", "2c", 0, 0.5, 0.25], ["V", "2b", 0, 0, 0.5], ["V", "2d", 0, 0.5, 0.75], ["O", "8i", 0.183, 0, 0.6649], ["O", "8i", 0.3237, 0, 0.0771]], "relaxed_in": "r²SCAN", "starting_structure": "a guess, made by putting other elements into another crystal's structure, and relaxing or resizing it with learned potentials"}, "values": {"sites": {"La": {"Vzz_1e21_V_per_m2": 3.77, "asymmetry": 0.0, "isotope": "139La", "quadrupole_coupling_size_MHz": 18.8, "highest_NQR_line_MHz": 4.02}, "Gd": {"Vzz_1e21_V_per_m2": 1.33, "asymmetry": 0.0, "isotope": "155Gd", "quadrupole_coupling_size_MHz": 40.7, "highest_NQR_line_MHz": 20.4}, "V1": {"Vzz_1e21_V_per_m2": -2.98, "asymmetry": 0.0, "Vzz_axis": "along c", "isotope": "51V", "quadrupole_coupling_size_MHz": 3.74, "highest_NQR_line_MHz": 0.802}, "V2": {"Vzz_1e21_V_per_m2": -5.71, "asymmetry": 0.0, "Vzz_axis": "along c", "isotope": "51V", "quadrupole_coupling_size_MHz": 7.17, "highest_NQR_line_MHz": 1.54}, "O1": {"Vzz_1e21_V_per_m2": 2.07, "asymmetry": 0.57, "isotope": "17O", "quadrupole_coupling_size_MHz": 1.28, "highest_NQR_line_MHz": 0.364}, "O2": {"Vzz_1e21_V_per_m2": 2.01, "asymmetry": 0.48, "isotope": "17O", "quadrupole_coupling_size_MHz": 1.25, "highest_NQR_line_MHz": 0.359}}}, "ground_state": {"method": "r²SCAN", "program": "dft", "energy_above_hull_meV_per_atom": 10, "magnetic_order": "ferromagnetic", "kind_of_order_is_decided_in_this_method": false}, "notes_on_the_results": {"notes": ["By Löwdin's projections, V1's d orbitals hold 3.27 electrons, and dxy + dx²−y² − (dxz + dyz)/2 − dz² is −0.02, with z along the axis of Vzz; V2's d orbitals hold 3.27 electrons, and dxy + dx²−y² − (dxz + dyz)/2 − dz² is −0.04, with z along the axis of Vzz. These counts move charge from anions to cations, so they compare only between sites with like neighbours, and to about 0.03 electron. A positive imbalance makes Vzz more positive, but uneven p orbitals, which aren't counted, often outweigh it.", "The remaining notes are on the crystal's structure and ground state.", "The magnetic order is undecided, since the lowest states are too close to rank with confidence."]}, "run_times": {"this_property": ["r²SCAN single point with electric field gradients (12 atoms, 256 k-points, spin-polarised): 83 s on 4 vCPUs (Intel Xeon).", "r²SCAN single point (12 atoms, 256 k-points, spin-polarised): 2.0 min on 4 vCPUs (Intel Xeon).", "Together these used 13 vCPU-minutes."]}}